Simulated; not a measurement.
{"material": "amorphous SiO₂/largely crystalline HfO₂ with an oxide layer of 50% Ce and 50% Gd, at 10.9×10¹⁴ cations/cm²", "family": "thinner and thicker dipole layers between amorphous silica and largely crystalline hafnia", "design": {"dopant": "Ce", "codopant": "Gd", "share": 50, "cations": 12}, "added_cations_1e14_per_cm2": {"Ce": 5.44, "Gd": 5.44}, "method": "Learned potentials made this structure. NEP89 quenched the two films, and PET-MAD relaxed them, and then, with every mass set to 25 u, melted the middle of the stack at 5000 K, held it at 3200 K for 4.5 ps, cooled it to 1400 K in 9 ps and then to 100 K, and relaxed it. r²SCAN in VASP at 420 eV (PAW, Γ point, dipole correction) then relaxed it for up to 12 steps, towards 0.12 eV/Å. Atoms tagged 0 stayed where the potentials put them, and those tagged 2 moved as one body. A threshold shift is the vacuum step of a blank, which is the same stack with a layer of HfO₂, less this stack's. The learned potential is poor for open 4f shells, so it melted Y in place of Gd, and only the DFT relaxation tells the two apart. There Gd is trivalent, with its 4f electrons held in the core, so their levels are left out of the gap. Our DFT code has no PAW file of Eu, Gd or Yb with 4f in the core, so VASP calculated these cells. The undoped ones are our DFT code's. The blank's layer has as many cations as this one. What HSE06 adds to the blank is taken from a blank with eight. No cell was tested for whether bonds still join the silica to the hafnia.", "check_against_measurements": "At this dose the method failed its check. With La, Al and Y, mean shifts from the blank were 0.37 V off, where predicting no shift gives 0.29, though the three came out in the measured order. From the stack with no layer, which wasn't the check's zero, they were 0.20 V off. The measured values were interpolated or scaled from other doses, and the other elements and quantities are unchecked at this one. No measured shift was compared for Ce. Measured with Gd alone, in other stacks: about −0.35 V from a cap of unknown dose, though +0.11 V without the gate's silicon overlayer (Caraveo-Frescas et al., Applied Physics Letters, 2012).", "limits": "There is no silicon channel, gate metal or fixed charge, and the layer was put at the interface by hand. The potentials have no explicit long-range electrostatics. PET-MAD's energies favour large dipoles more than r²SCAN's do, so it probably exaggerates differences between layers. The slab's free faces can set its gap. The melt's height is fixed by an assumed volume for each oxide, which the added thickness mostly repeats.", "note": "This is one small glass. Its step scatters from glass to glass by 0.6 to 1.2 V, depending on the layer, so only the mean of many is a prediction. A state's shares are of its weight inside VASP's PAW spheres, and another division would give other shares.", "zero_of_the_shifts": "The blank only adds HfO₂ to HfO₂, which should shift nothing, yet its vacuum step lies 0.41 ± 0.05 V from that of the stack with no layer, for an unknown cause. So the zero of these shifts is unsure by about that much, and those from the blank were mostly more negative than the measured ones.", "threshold_shift_of_all_cells_V": {"mean": -0.702, "standard_error": 0.07, "cells": 125, "mean_from_the_stack_with_no_layer": -0.285}, "r2SCAN": {"vacuum_step_hafnia_less_silica_eV": -1.002, "slab_gap_eV": 1.232, "highest_filled_state_shares": {"O": 0.94, "Si": 0.0, "Hf": 0.06, "Ce": 0.0, "Gd": 0.0}, "lowest_empty_state_shares": {"O": 0.01, "Si": 0.0, "Hf": 0.0, "Ce": 0.99, "Gd": 0.0}, "threshold_shift_V": -0.712, "largest_force_left_eV_per_angstrom": 0.269, "dopants": {"Ce": {"effective_coordination_number": 4.71, "oxygen_bond_angstrom": 2.233, "share_of_its_oxygens_on_Si": 0.33, "share_of_its_oxygens_on_Hf": 0.63}, "Gd": {"effective_coordination_number": 5.66, "oxygen_bond_angstrom": 2.295, "share_of_its_oxygens_on_Si": 0.19, "share_of_its_oxygens_on_Hf": 0.68}}, "Si_O_Si_bridges": 43, "oxygens_on_one_Si": 11, "O_O_bonds": 0}, "structure_from_the_learned_potentials": {"cell_angstrom": [10.5, 10.5, 31.0], "elements": "O Si Si O O Si Si O O Si O O O O O O Si Si O O O O O Si O O O O O Si O O Si Si Si O O O O O Si O Si O O Si O Si O O O O O O Si Si Si O Si O Si O O O O O Si Si Si O O O O O O O Hf O O Hf Hf O Hf O Hf O O Hf O O O Hf O O Hf O Hf O O Hf O O O O Hf O O O Hf Hf O O O Hf O Hf O Hf O O O Hf O Hf O Hf O O O Hf O O Hf O O Hf O Hf O O O Hf O O O Ce O O O O O O Ce O Gd O O Gd O Ce O Ce O Gd O Gd Gd O O O O Ce O Gd O Ce O", "tags": "011101101001001000001100111100000101100011010011010001100011010011011000122121121211212112122221111211222212211222212111211221121211122122112122111111111111111111111111111111111", "positions_angstrom": [[3.617, 1.126, 7.504], [10.425, 2.993, 10.941], [7.819, 0.478, 12.06], [7.985, 0.716, 10.43], [2.63, 7.328, 5.677], [8.102, 4.466, 12.102], [0.832, 7.163, 14.402], [6.095, 4.151, 5.914], [4.155, 6.052, 14.778], [1.507, 3.139, 6.3], [9.418, 0.23, 6.131], [1.89, 8.007, 10.221], [2.141, 4.634, 6.061], [0.182, 6.115, 6.123], [5.991, 2.898, 10.31], [10.441, 2.784, 5.968], [6.279, 2.517, 6.105], [1.749, 6.162, 6.453], [7.219, 9.412, 6.983], [8.988, 1.961, 8.054], [2.529, 0.256, 12.298], [8.237, 5.44, 10.818], [2.459, 2.173, 5.403], [8.832, 9.543, 7.084], [6.691, 7.494, 13.95], [4.028, 9.438, 10.327], [9.199, 0.43, 12.86], [2.463, 5.893, 11.821], [9.32, 8.074, 6.688], [2.61, 7.685, 8.773], [4.846, 8.746, 6.444], [6.202, 2.205, 7.704], [6.778, 5.261, 6.905], [6.045, 8.411, 12.769], [9.443, 6.507, 7.059], [10.391, 1.555, 10.164], [7.022, 9.555, 12.224], [1.699, 2.822, 7.895], [9.465, 6.393, 8.691], [7.808, 2.2, 5.653], [1.446, 7.088, 11.52], [5.466, 7.541, 11.481], [3.26, 8.761, 6.221], [10.456, 6.601, 11.139], [5.09, 1.649, 5.388], [9.194, 1.832, 6.429], [1.105, 2.952, 12.046], [3.494, 0.367, 10.975], [9.324, 9.931, 8.582], [10.479, 4.264, 9.929], [3.969, 6.852, 9.087], [2.619, 8.9, 7.698], [6.53, 4.688, 8.405], [8.458, 5.131, 13.534], [5.719, 2.625, 11.914], [3.077, 2.262, 8.531], [6.088, 8.315, 7.35], [6.265, 6.781, 6.86], [9.673, 5.676, 10.097], [9.015, 3.169, 11.757], [3.602, 1.123, 5.873], [6.538, 4.123, 12.363], [8.343, 5.433, 6.56], [1.749, 6.509, 8.061], [6.838, 1.651, 12.695], [0.833, 5.408, 17.26], [5.746, 3.326, 8.782], [9.15, 0.901, 9.312], [4.847, 8.008, 10.057], [5.972, 8.356, 8.983], [3.092, 10.142, 5.37], [4.138, 3.494, 8.631], [1.599, 4.379, 19.707], [0.262, 7.834, 23.606], [0.311, 9.585, 25.561], [1.702, 1.072, 19.43], [1.677, 9.584, 24.086], [1.794, 2.685, 21.871], [9.971, 2.644, 20.065], [6.926, 2.577, 24.104], [0.024, 7.784, 21.386], [5.514, 0.832, 23.616], [7.862, 9.443, 19.266], [6.824, 5.996, 21.776], [9.517, 4.328, 25.196], [9.71, 5.505, 20.168], [8.369, 9.581, 25.626], [10.399, 4.019, 18.532], [2.997, 2.712, 17.887], [8.037, 4.327, 23.818], [1.148, 7.479, 19.764], [6.925, 6.078, 24.104], [3.112, 9.582, 25.62], [8.371, 6.081, 25.626], [1.676, 2.583, 24.083], [8.329, 7.951, 17.754], [6.282, 0.867, 21.232], [7.382, 5.971, 15.95], [3.788, 8.08, 20.584], [6.929, 9.579, 24.1], [0.578, 9.647, 21.516], [9.881, 7.449, 15.17], [5.555, 2.577, 25.577], [5.51, 4.326, 23.618], [1.675, 6.084, 24.086], [2.792, 7.834, 23.802], [7.638, 3.297, 15.664], [8.04, 7.829, 23.813], [9.516, 7.83, 25.196], [6.952, 3.469, 17.629], [5.263, 8.19, 16.624], [5.511, 7.823, 23.617], [8.37, 2.577, 25.63], [9.518, 0.83, 25.195], [5.556, 6.075, 25.577], [2.838, 6.199, 20.404], [0.26, 4.332, 23.605], [2.808, 2.62, 20.13], [10.056, 2.79, 14.545], [2.466, 2.135, 14.581], [0.313, 2.583, 25.562], [5.572, 4.239, 21.272], [6.607, 4.322, 19.523], [4.259, 4.331, 25.198], [5.555, 9.579, 25.567], [4.0, 8.13, 15.185], [8.614, 4.635, 17.82], [2.794, 0.831, 23.8], [3.982, 4.466, 19.818], [4.259, 7.83, 25.198], [1.389, 6.147, 21.942], [1.17, 7.886, 12.965], [10.364, 0.64, 20.255], [2.79, 4.336, 23.802], [0.312, 6.081, 25.563], [5.522, 7.638, 21.522], [0.265, 0.837, 23.604], [4.26, 0.83, 25.197], [1.959, 7.722, 15.47], [4.644, 2.153, 20.829], [8.042, 0.83, 23.81], [7.944, 7.937, 15.764], [3.113, 2.582, 25.613], [3.113, 6.084, 25.618], [9.778, 10.142, 18.644], [3.281, 4.704, 17.437], [6.857, 2.701, 21.979], [0.283, 0.287, 15.561], [2.861, 1.415, 9.898], [5.957, 10.376, 19.427], [4.495, 3.128, 12.988], [4.315, 5.914, 21.767], [6.118, 5.073, 14.609], [8.762, 8.119, 20.541], [7.862, 6.199, 19.437], [4.787, 1.11, 11.624], [3.199, 6.67, 18.319], [2.49, 4.266, 13.175], [5.26, 4.125, 16.682], [4.088, 0.946, 13.982], [0.955, 5.536, 14.278], [8.871, 1.152, 16.067], [8.249, 0.442, 20.64], [1.807, 0.957, 17.018], [2.324, 9.319, 17.807], [0.139, 4.144, 21.513], [0.647, 1.098, 13.452], [6.38, 9.494, 22.011], [0.01, 2.524, 17.223], [7.749, 9.898, 15.648], [3.491, 10.234, 15.557], [0.978, 7.789, 17.672], [6.3, 7.808, 19.612], [4.464, 8.808, 18.592], [7.545, 1.631, 17.776], [9.561, 4.536, 15.362], [4.729, 9.07, 13.519]]}, "structure_after_r2SCAN": {"cell_angstrom": [10.5, 10.5, 31.0], "elements": "O Si Si O O Si Si O O Si O O O O O O Si Si O O O O O Si O O O O O Si O O Si Si Si O O O O O Si O Si O O Si O Si O O O O O O Si Si Si O Si O Si O O O O O Si Si Si O O O O O O O Hf O O Hf Hf O Hf O Hf O O Hf O O O Hf O O Hf O Hf O O Hf O O O O Hf O O O Hf Hf O O O Hf O Hf O Hf O O O Hf O Hf O Hf O O O Hf O O Hf O O Hf O Hf O O O Hf O O O Ce O O O O O O Ce O Gd O O Gd O Ce O Ce O Gd O Gd Gd O O O O Ce O Gd O Ce O", "tags": "011101101001001000001100111100000101100011010011010001100011010011011000122121121211212112122221111211222212211222212111211221121211122122112122111111111111111111111111111111111", "positions_angstrom": [[3.617, 1.126, 7.504], [10.558, 2.95, 10.82], [7.86, 0.322, 12.021], [8.037, 0.698, 10.432], [2.63, 7.328, 5.677], [8.217, 4.352, 12.018], [0.862, 7.06, 14.235], [6.095, 4.151, 5.914], [4.162, 5.812, 14.509], [1.507, 3.139, 6.3], [9.418, 0.23, 6.131], [1.816, 8.054, 10.158], [2.141, 4.634, 6.061], [0.182, 6.115, 6.123], [6.021, 2.836, 10.276], [10.441, 2.784, 5.968], [6.279, 2.517, 6.105], [1.749, 6.162, 6.453], [7.219, 9.412, 6.983], [8.988, 1.961, 8.054], [2.681, 0.118, 12.231], [8.276, 5.312, 10.724], [2.459, 2.173, 5.403], [8.832, 9.543, 7.084], [6.793, 7.25, 13.768], [4.045, 9.334, 10.297], [9.206, 0.28, 12.879], [2.619, 5.995, 11.675], [9.32, 8.074, 6.688], [2.61, 7.685, 8.773], [4.846, 8.746, 6.444], [6.202, 2.205, 7.704], [6.778, 5.261, 6.905], [6.139, 8.215, 12.644], [9.443, 6.507, 7.059], [10.477, 1.468, 10.122], [7.098, 9.377, 12.096], [1.699, 2.822, 7.895], [9.465, 6.393, 8.691], [7.808, 2.2, 5.653], [1.468, 7.081, 11.425], [5.534, 7.364, 11.38], [3.26, 8.761, 6.221], [10.53, 6.428, 11.105], [5.09, 1.649, 5.388], [9.194, 1.832, 6.429], [1.298, 2.935, 11.848], [3.589, 0.289, 10.888], [9.324, 9.931, 8.582], [10.513, 4.184, 9.767], [3.969, 6.852, 9.087], [2.619, 8.9, 7.698], [6.53, 4.688, 8.405], [8.565, 5.088, 13.404], [5.808, 2.47, 11.862], [3.077, 2.262, 8.531], [6.088, 8.315, 7.35], [6.265, 6.781, 6.86], [9.712, 5.584, 10.025], [9.171, 3.086, 11.684], [3.602, 1.123, 5.873], [6.685, 3.918, 12.313], [8.343, 5.433, 6.56], [1.749, 6.509, 8.061], [6.879, 1.465, 12.694], [0.925, 5.069, 16.906], [5.746, 3.326, 8.782], [9.179, 0.889, 9.296], [4.869, 7.927, 10.027], [5.972, 8.356, 8.983], [3.092, 10.142, 5.37], [4.138, 3.494, 8.631], [1.803, 4.002, 19.294], [0.514, 7.441, 23.193], [0.562, 9.192, 25.148], [1.902, 0.72, 19.116], [1.928, 9.191, 23.673], [1.981, 2.3, 21.483], [10.159, 2.234, 19.662], [7.177, 2.184, 23.692], [0.272, 7.402, 21.05], [5.766, 0.439, 23.203], [8.074, 9.073, 19.062], [7.04, 5.62, 21.371], [9.769, 3.935, 24.784], [9.936, 5.168, 19.733], [8.621, 9.188, 25.213], [10.559, 3.646, 18.197], [3.239, 2.335, 17.585], [8.288, 3.934, 23.405], [1.382, 7.102, 19.418], [7.177, 5.685, 23.691], [3.364, 9.189, 25.208], [8.623, 5.688, 25.213], [1.928, 2.19, 23.67], [8.546, 7.708, 17.49], [6.498, 0.518, 20.914], [7.498, 5.724, 15.834], [3.999, 7.706, 20.244], [7.18, 9.186, 23.687], [0.88, 9.238, 21.197], [9.932, 7.281, 15.028], [5.807, 2.184, 25.164], [5.761, 3.934, 23.205], [1.927, 5.691, 23.673], [3.043, 7.441, 23.389], [7.739, 3.101, 15.306], [8.291, 7.436, 23.4], [9.767, 7.437, 24.783], [7.09, 3.149, 17.272], [5.49, 7.871, 16.301], [5.763, 7.43, 23.204], [8.622, 2.184, 25.217], [9.769, 0.438, 24.782], [5.808, 5.683, 25.164], [3.059, 5.829, 20.05], [0.511, 3.94, 23.192], [3.027, 2.259, 19.78], [10.224, 2.622, 14.277], [2.601, 1.829, 14.533], [0.564, 2.19, 25.149], [5.767, 3.853, 20.911], [6.763, 3.953, 19.15], [4.51, 3.938, 24.785], [5.806, 9.187, 25.154], [4.077, 7.871, 14.994], [8.78, 4.249, 17.47], [3.045, 0.438, 23.387], [4.161, 4.083, 19.484], [4.51, 7.437, 24.785], [1.614, 5.751, 21.552], [1.147, 7.884, 12.846], [10.617, 0.258, 19.992], [3.041, 3.943, 23.389], [0.563, 5.688, 25.15], [5.739, 7.254, 21.155], [0.516, 0.444, 23.191], [4.511, 0.437, 24.784], [2.029, 7.538, 15.289], [4.852, 1.803, 20.514], [8.294, 0.437, 23.397], [7.937, 7.716, 15.571], [3.364, 2.19, 25.2], [3.364, 5.691, 25.205], [10.086, 9.658, 18.438], [3.34, 4.362, 17.139], [7.101, 2.34, 21.58], [0.374, -0.01, 15.215], [2.911, 1.37, 9.88], [6.186, 10.078, 19.107], [4.616, 2.99, 12.949], [4.543, 5.54, 21.389], [6.221, 4.85, 14.46], [8.999, 7.721, 20.257], [8.033, 5.843, 19.062], [4.902, 0.995, 11.516], [3.45, 6.282, 17.979], [2.685, 4.32, 12.975], [5.371, 3.82, 16.355], [4.227, 0.743, 13.903], [1.02, 5.449, 14.008], [8.947, 0.936, 15.528], [8.507, 0.104, 20.327], [1.917, 0.653, 16.714], [2.413, 8.967, 17.555], [0.273, 3.746, 21.123], [0.781, 0.946, 13.176], [6.666, 9.097, 21.591], [0.166, 2.211, 16.858], [7.795, 9.642, 15.333], [3.672, 9.942, 15.451], [0.928, 7.613, 17.432], [6.502, 7.514, 19.267], [4.633, 8.562, 18.291], [7.685, 1.329, 17.311], [9.727, 4.382, 15.156], [4.815, 8.853, 13.391]]}, "run_times": ["melt and quench of 2 cells with the learned potential PET-MAD, 64 runs (177 atoms): 2,506 to 5,642 s each on 4 vCPUs (AMD EPYC, Intel Xeon).", "r²SCAN relaxation in VASP, 128 runs (177 atoms): 2,319 to 20,330 s each on 16 vCPUs (AMD EPYC, Intel Xeon).", "HSE06 single point in VASP, 4 runs (177 atoms): 1,984 to 5,320 s each on 16 vCPUs (AMD EPYC)."]}